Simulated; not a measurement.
{"formula": "Sn2S3", "space_group": "Pnma", "property": "dielectric response", "method": {"name": "r²SCAN perturbation theory for the field, and r²SCAN+rVV10 finite displacements for the vibrations, at 0 K", "program": "dft", "known_error": "In our tests against measurements, in r²SCAN, electronic permittivities of main-group and closed-shell compounds were typically 4% too high (65 crystals), and static ones under 20 were 4% off (85, mostly measured at room temperature)."}, "notes": ["In our tests on crystals that have gaps under 1.5 eV and no Pb or Bi, the electronic permittivity was up to 40% off.", "The indices and the reflectance, at normal incidence, hold well below the gap and above the vibrations, and the polarisability is by Clausius and Mossotti's relation. A single permittivity is a mean over directions, and the single index and the reflectance follow from the mean electronic permittivity. The principal indices are listed lowest first, and the birefringence is their spread.", "Tensors have x along a and y in the plane of a and b, and a Born tensor is that of the atom at its site's listed position, with a row for each direction of the field. An element's sites are numbered in the structure's order.", "The listed frequencies are harmonic, at Γ and transverse, with each degenerate set given once. Stability away from Γ wasn't calculated.", "The values leave out spin–orbit coupling."], "caution": "The crystal's structure or ground state is in some doubt; see the notes after the results.", "structure": {"cell": {"a": 8.974, "b": 3.758, "c": 14.083}, "sites": [["Sn", "4c", 0.0213, 0.25, 0.1683], ["Sn", "4c", 0.163, 0.25, 0.5517], ["S", "4c", 0.0199, 0.25, 0.3935], ["S", "4c", 0.1633, 0.25, 0.996], ["S", "4c", 0.2844, 0.25, 0.7122]], "relaxed_in": "r²SCAN+rVV10", "starting_structure": "a measured one from the Crystallography Open Database"}, "values": {"static_permittivity": 19.0, "electronic_permittivity": 8.62, "ionic_permittivity": 10.4, "refractive_index": 2.94, "principal_refractive_indices": [2.911, 2.918, 2.981], "birefringence": 0.07, "reflectance_below_the_gap": 0.242, "electronic_polarisability_Å3_per_formula_unit": 20.3, "static_permittivity_tensor": [[15.8, 0, 0], [0, 20.7, 0], [0, 0, 20.5]], "electronic_permittivity_tensor": [[8.51, 0, 0], [0, 8.89, 0], [0, 0, 8.47]], "born_charges_e": [{"site": "Sn1", "mean": 3.02, "tensor": [[2.6, 0, -0.22], [0, 3.18, 0], [-0.59, 0, 3.26]]}, {"site": "Sn2", "mean": 4.16, "tensor": [[4.58, 0, 0.81], [0, 5.15, 0], [0.92, 0, 2.75]]}, {"site": "S1", "mean": -2.33, "tensor": [[-2.23, 0, -0.29], [0, -2.46, 0], [-0.52, 0, -2.32]]}, {"site": "S2", "mean": -2.53, "tensor": [[-2.45, 0, 0.09], [0, -2.82, 0], [0.6, 0, -2.3]]}, {"site": "S3", "mean": -2.32, "tensor": [[-2.51, 0, 0.05], [0, -3.05, 0], [-0.06, 0, -1.4]]}], "infrared_active_frequencies_cm-1": [36, 42, 51, 63, 73, 120, 125, 185, 194, 196, 199, 230, 230, 236, 269, 278, 278, 292, 296, 300, 301, 320], "permittivity_that_each_adds": [0.23, 0.15, 2.2, 0.24, 0.02, 0.0, 0.3, 2.34, 0.82, 1.44, 0.42, 0.13, 1.4, 0.01, 0.07, 0.07, 0.15, 0.12, 0.15, 0.02, 0.05, 0.0], "other_optical_frequencies_cm-1": [33, 48, 52, 53, 58, 64, 65, 73, 74, 84, 84, 87, 156, 158, 187, 193, 200, 200, 206, 206, 215, 216, 231, 243, 248, 249, 259, 266, 269, 288, 293, 305, 307, 312, 323], "highest_polar_longitudinal_frequency_cm-1": 321}, "ground_state": {"method": "r²SCAN+rVV10", "program": "dft", "energy_above_hull_meV_per_atom": 0, "magnetic_order": "none"}, "notes_on_the_results": {"notes": ["Of the 10.4 that the ions add to the mean permittivity, 2.34 comes from the vibration at 185 cm⁻¹ (kinetic energy 79% S and 21% Sn), 2.20 from that at 51 cm⁻¹ (80% Sn and 20% S) and 1.44 from that at 196 cm⁻¹ (89% S and 11% Sn). The lowest vibration that adds 0.1 or more is at 36 cm⁻¹ (74% Sn and 26% S), and adds 0.23. The polar vibrations' mean frequency, weighted by what each adds and taken over inverse squares, is 87 cm⁻¹.", "The lowest optical vibration's kinetic energy is 74% Sn and 26% S, and the highest one's 81% S and 19% Sn.", "The structure's symmetry forbids piezoelectricity.", "The remaining notes are on the crystal's structure and ground state.", "At its size, the gap in r²SCAN+rVV10 is typically 20 to 40% too narrow, by our tests, and can be under half the real one."]}, "run_times": {"this_property": ["r²SCAN+rVV10 finite-difference Γ-point phonons with their ground state (20 atoms, 48 k-points): 17 min on 16 vCPUs (Intel Xeon).", "r²SCAN DFPT permittivity and Born charges with their ground state (20 atoms, 48 k-points, 288-point k-mesh for the field's response in a reduced basis): 8.4 min on 16 vCPUs (Intel Xeon).", "Together these used 6.7 vCPU-hours."]}}